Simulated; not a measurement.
{"formula": "BaMo3O10", "space_group": "P2_1/c", "property": "point defect", "of": {"defect": "C on O's site", "site": ["O", "4e", 0.3663, 0.1205, 0.1149]}, "method": {"name": "r²SCAN supercell at one k-point, searched from several starting structures in PBEsol, relaxed in VASP, given its energies by single points in our DFT code, corrected for its size, and set against HSE06's band edges", "program": "VASP 6.6.1 for the supercells' structures, with our DFT code for their energies, our DFT code for the band edges and the permittivity, and pydefect 0.10.1 for the correction", "known_error": "Twenty-four acceptors' levels were 0.26 eV from measured ones on average, and mostly too deep; formation energies were 0.5 eV off for Schottky and Frenkel pairs, nearly all in halides, and a like calculation of neutral oxygen vacancies was 0.8 eV off. All those tests but the oxygen vacancies' had VASP's energies for the supercells, and not our DFT code's. The cells weren't relaxed again in our DFT code, which would usually change the energies only slightly. A capture's relaxation and emission peak are more sensitive to that."}, "notes": ["Its structure at a charge of +2 isn't described here, and may differ by bonds that are broken or made. No charge more positive than +4 was calculated, though it may reach one, so a level may be missing, and the formation energy too high. Only the nearest neighbours are listed, so longer bonds may be left out. In such a compound of Mo, HSE06's gap may be too wide as well as too narrow, and the levels' depths err with it. The edges' error also passes into the formation energies of charged states, and of those with a shallow or localised carrier.", "The remaining notes are on the crystal's structure and ground state.", "The gap in r²SCAN is typically 20 to 30% too narrow, by our tests."], "caution": "Some of these results are doubtful; see the notes after them.", "values": {"host_band_gap_eV": 3.76, "stable_charges": null, "transition_levels": [{"charges": "+4/+3", "above_valence_band_eV": 2.89, "below_conduction_band_eV": 0.88}, {"charges": "+3/+2", "above_valence_band_eV": null, "below_conduction_band_eV": null}, {"charges": "+2/-2", "above_valence_band_eV": null, "below_conduction_band_eV": null}], "formation_energy_with_fermi_level_at_valence_band_top_eV": {"+4": -5.32, "+3": -2.44, "+2": null, "+1": 3.96, "0": 7.05, "-1": 10.41, "-2": 13.15}, "formation_energy_with_fermi_level_in_mid_gap_eV": null, "growth_for_these_energies": {"favours_the_defect": "most", "chemical_potentials_from_elements_at_0_K_eV": {"C": -1.65, "O": -1.22}, "in_equilibrium_with": ["the phases into which the crystal would decompose, in its place", "solid MoO₃ from the Materials Project", "solid CO₂ from the Materials Project", "solid Mo₉O₂₆ from the Materials Project"]}, "unpaired_electrons": {"+4": 0, "+3": 1, "+2": 0, "-2": 0}, "capture_of_a_carrier": {"charge_before": -2, "captures": "hole", "zero_phonon_line_eV": 2.75, "relaxation_energy_eV": 0.88, "mean_phonon_energy_meV": 61, "huang_rhys_factor": 14.5, "classical_barrier_to_nonradiative_capture_eV": 0.99, "emission_peak_if_radiative_eV": 1.87, "emission_width_at_300_K_eV": 0.6}}, "structure": {"cell": {"a": 7.064, "b": 7.571, "c": 15.137, "beta": 106.35}, "sites": [["Ba", "4e", 0.1779, 0.1278, 0.3165], ["Mo", "4e", 0.2818, 0.137, 0.6002], ["Mo", "4e", 0.3296, 0.6473, 0.6348], ["Mo", "4e", 0.3479, 0.6276, 0.4148], ["O", "4e", 0.1069, 0.1468, 0.6607], ["O", "4e", 0.111, 0.6113, 0.6617], ["O", "4e", 0.1466, 0.1297, 0.4877], ["O", "4e", 0.189, 0.6152, 0.3066], ["O", "4e", 0.1961, 0.6359, 0.4909], ["O", "4e", 0.3439, 0.6128, 0.1195], ["O", "4e", 0.3663, 0.1205, 0.1149], ["O", "4e", 0.4332, 0.6394, 0.9157], ["O", "4e", 0.4318, 0.1128, 0.929], ["O", "4e", 0.4954, 0.135, 0.7577]], "relaxed_in": "r²SCAN", "starting_structure": "a calculated one from the Alexandria database"}, "ground_state": {"method": "r²SCAN", "program": "our DFT code", "energy_above_hull_meV_per_atom": 6, "magnetic_order": "none"}, "notes_on_the_results": {"notes": ["Charges from +4 to −2 were calculated, in a supercell of 112 atoms whose images lie 10.4 Å apart. There, at one mean-value k-point, away from Γ, VASP relaxed 25 defect structures with PBEsol, and then, with r²SCAN, the best at each charge that the defect held. A relaxation stops, often at its first step in the second functional, once it is predicted to gain under 4 meV more in the first or 8 meV in the second, and that gain is counted. One that runs out of steps may have up to 50 meV left. The size correction (after Kumagai and Oba) uses a static permittivity of 10 to 39 by axis. Of three sites it is on the one that is lowest at a charge of −2, by 1.24 and 1.30 eV in PBEsol. Its other charges were started only there, and on another site its levels may differ. Of the ten sites that O has, only three were calculated.", "Aligned by the mean electrostatic potential, HSE06's valence-band top lies 0.71 eV below r²SCAN's, and its conduction-band bottom 0.31 eV above r²SCAN's, whose gap is 2.75 eV with the supercell's settings. Unless it is said below, a deep level stays put while those edges move, so its depth changes by that edge's shift.", "The formation energies and levels are from single points in our DFT code with r²SCAN, at the same k-point, on the structures that VASP relaxed: the perfect cell's and the defect's at charges of +4, +3, +2, +1, 0, −1 and −2. The elements' energies are our DFT code's too, as the chemical potentials are. The structures, the spins, the orbitals that decide which states count and the relaxation that follows a capture are VASP's. So are r²SCAN's own gap and band edges above, and the energy by which the perfect crystal traps a carrier, which therefore compares only roughly with the energies here.", "At a charge of −2, it has 3 Mo at 1.86 to 2.27 Å, where O had 3 Mo at 1.92 to 2.19 Å. At a charge of +3, with one unpaired electron and 65% of the atoms' spin on one Mo, it has 2 O at 1.25 to 1.33 Å, where O had 3 Mo at 1.92 to 2.19 Å (of which 3 Mo are now 2.19 to 4.00 Å away), and lies 1.9 Å off the site, and one O atom has moved 1.6 Å towards the defect's site. At a charge of +4, it has 2 O at 1.26 to 1.34 Å, where O had 3 Mo at 1.92 to 2.19 Å (of which 3 Mo are now 2.20 to 4.03 Å away), and lies 1.9 Å off the site, and one O atom has moved 1.7 Å towards the defect's site.", "At a charge of 0 it or the atoms near it can rearrange, but the best such structure that was found misses being stable by 0.14 eV where it comes nearest: it has 1 O at 1.41 Å and 3 Mo at 2.06 to 2.32 Å, where O had 3 Mo at 1.92 to 2.19 Å, and lies 0.6 Å off the site, and one O atom has moved 0.9 Å towards the defect's site.", "These energies put the crystal 6 meV per atom above its competing phases of other formulas, which is within the functional's error, so it is taken as level with them, which narrows the chemical potentials' range or fixes them.", "At a charge of −2 the defect can capture a hole from the valence-band top, which frees 2.75 eV. The atoms then move, by 3.4 amu^½ Å in mass-weighted distance, and give 0.88 eV to phonons, so the emission peaks at 1.87 eV. Of that relaxation, 0.26 eV is the correction for the cell's size, mostly for the ions' polarisation beyond it. The motion and its forces are only those within the cell. By the forces that set off that motion, the phonons' mean energy is 61 meV, and so the Huang–Rhys factor is 15. That makes the band 0.55 eV wide at half its height in the cold, and 0.60 eV at 300 K. The two states' parabolas cross 0.99 eV up, which is the classical barrier to capture without light. Any error in HSE06's gap passes into these energies. This capture is at the level (−1/−2), 2.75 eV above the valence-band top and 1.01 eV below the conduction-band bottom. That isn't among the levels above, since the state at a charge of −1 misses being stable by 0.37 eV where it comes nearest. In that state, with one unpaired electron and 62% of the atoms' spin on one C and one O, it has 3 Mo at 1.99 to 2.26 Å, where O had 3 Mo at 1.92 to 2.19 Å. Stiff modes rule the phonons' mean energy, so the Huang–Rhys factor is a lower bound. The hole is taken from its band's edge, though by this method it first traps itself in this crystal, by 0.75 eV, which would lower the zero-phonon line by as much. In our tests in GaN, this method's emission peaks were 0.15 to 0.9 eV too low.", "The closed shell at a charge of +2 came out unstable beside a stable open one, from whose structure it wasn't started. So a lower form or spin of it may have been missed, and its energy and levels aren't settled. That charge may be the lowest in mid-gap, so the energy there isn't settled.", "These numbers aren't settled, and are only for information. The charges that came out stable are +4, +3 and −2. With the Fermi level at the valence-band top, the formation energy came out at 1.11 eV at a charge of +2. Counted from the valence-band top, the runs put the level (+3/−2) at 3.12 eV. In mid-gap the formation energy came out at 2.20 eV.", "O₂ is taken as no richer than at 1000 K and 1 bar, and all else is at 0 K. With the Fermi level less than 1.33 eV above the valence-band top its energy is below zero, so it would form until it had pushed the Fermi level back."]}, "run_times": {"this_property": ["Our DFT code, r²SCAN single point (56 atoms, 18 k-points): 12 s on 16 vCPUs (AMD EPYC).", "Our DFT code, HSE06 single point with band energies (56 atoms, 18 k-points, bands at 2 k-points): 11 min on 32 vCPUs (AMD EPYC).", "Our DFT code, r²SCAN single point with band energies (56 atoms, 24 k-points, bands at 4 k-points): 20 s on 16 vCPUs (AMD EPYC).", "Our DFT code, r²SCAN DFPT Γ-point phonons, permittivity and Born charges with their ground state (56 atoms, 24 k-points, further k-points of its own for the field's response): 6.3 min on 16 vCPUs (AMD EPYC).", "pydefect, finite-size charge corrections, 30 runs: 2 to 4 s each on 4 vCPUs, summing to 82 s.", "Our DFT code, r²SCAN single point, 8 runs (112 atoms, 1 k-point): from 37 s to 5.5 min (spin-polarised, charged cell) on 4 vCPUs (Intel Xeon), summing to 21 min.", "Its runs, timed or not, include those on the perfect crystal, and any on an element, but not those behind its hull of competing phases."]}}